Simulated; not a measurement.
{"formula": "GeSi2As3", "space_group": "C2/m", "property": "Bader charges", "method": {"name": "r²SCAN+rVV10, with Bader's analysis of the density", "program": "our DFT code", "known_error": "In our tests on over 100 crystals, our DFT code's and VASP's mean charges of an element differed by 0.01 e in the median, and by about 0.3 e at most, in perchlorates, where our DFT code's match a calculation with all the electrons."}, "notes": ["Sites are numbered by element in the order of the structure's list, and are given only where an element's atoms differ by 0.05 e or more.", "A Bader charge is not an oxidation state: in a salt it's usually smaller, and in an alloy it also counts how the atoms share the space.", "Our own script averages the atoms' charges, and gives any maximum of the density on a bond between two like atoms of a non-metal or metalloid to those atoms."], "caution": "The crystal's structure or ground state is in some doubt; see the notes after the results.", "values": {"mean_charges_e": {"Ge": 0.25, "Si": 0.82, "As": -0.63}, "charges_of_unlike_sites_e": {"Si1": 0.91, "Si2": 0.74, "As1": -0.81, "As2": -0.62, "As3": -0.47}, "mean_basin_volumes_Å3": {"Ge": 19.2, "Si": 15.5, "As": 29.6}}, "structure": {"cell": {"a": 16.197, "b": 3.702, "c": 9.669, "beta": 106.38}, "sites": [["Ge", "4i", 0.1322, 0, 0.416], ["Si", "4i", 0.2384, 0, 0.2878], ["Si", "4i", 0.4344, 0, 0.9093], ["As", "4i", 0.1492, 0, 0.0469], ["As", "4i", 0.1652, 0, 0.6791], ["As", "4i", 0.4656, 0, 0.6804]], "relaxed_in": "r²SCAN+rVV10", "starting_structure": "a calculated one from the Open Quantum Materials Database"}, "ground_state": {"method": "r²SCAN+rVV10", "program": "our DFT code", "energy_above_hull_meV_per_atom": 7, "magnetic_order": "none"}, "notes_on_the_results": {"notes": ["The remaining notes are on the crystal's structure and ground state.", "The crystal lies 7 meV per atom above another structure of this formula, one from OQMD in space group C2/m too but with its atoms arranged differently.", "At its size, the gap in r²SCAN+rVV10 is typically 20 to 40% too narrow, by our tests, and can be under half the real one."]}, "run_times": {"this_property": ["Our DFT code, r²SCAN+rVV10 single point with Bader charges (12 atoms, 144 k-points): 12 s on 16 vCPUs (AMD EPYC)."]}}